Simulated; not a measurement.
{"formula": "Ca2Pd3O8", "space_group": "C2/m", "property": "effective masses", "method": {"name": "r²SCAN without spin–orbit coupling or phonons, as the bare bands' conductivity masses, averaged over each edge's carriers at 300 K", "program": "The DFT code and BoltzTraP2 26.3.1"}, "notes": ["A carrier's mass is the harmonic mean over directions.", "The distance to the next band is the least at one k-point, among the states within 0.1 eV of the edge.", "Coordinates of k are in the reciprocal axes of the conventional cell.", "The remaining notes are on the crystal's structure and ground state.", "In our tests on compounds of Rh, Ir, Pd, Pt or Au with oxygen or a halogen, the gap in r²SCAN was typically 30 to 50% narrower than HSE06's, which may itself be too wide."], "caution": "Some of these results are doubtful; see the notes after them.", "structure": {"cell": {"a": 11.07, "b": 6.129, "c": 5.191, "beta": 109.93}, "sites": [["Ca", "4i", 0.2791, 0, 0.8422], ["Pd", "2a", 0, 0, 0], ["Pd", "4h", 0, 0.2538, 0.5], ["O", "4i", 0.099, 0, 0.4069], ["O", "4i", 0.3964, 0, 0.5549], ["O", "8j", 0.1078, 0.2234, 0.8958]], "relaxed_in": "r²SCAN", "starting_structure": "a calculated one from the Open Quantum Materials Database"}, "values": {"electron_mass_mₑ": 2.1, "electron_masses_by_direction_mₑ": {"along b": 1.2, "at 7° from a": 2.4, "at 7° from the normal to the ab plane": 7.5}, "electron_density_of_states_mass_mₑ": 4.3, "effective_density_of_conduction_states_at_300_K_per_cm3": 2.2e+20, "conduction_bottom_at": "near k = (0, 0.4, 0.49)", "distance_to_the_next_conduction_band_eV": 0.28, "hole_mass_mₑ": 13, "hole_masses_by_direction_mₑ": {"at 18° from the normal to the ab plane": 8.8, "at 18° from a": 15, "along b": 17}, "hole_density_of_states_mass_mₑ": 20, "effective_density_of_valence_states_at_300_K_per_cm3": 2.2e+21, "valence_top_at": "near k = (1, 0.31, 0)", "distance_to_the_next_valence_band_eV": 0.05}, "ground_state": {"method": "r²SCAN", "program": "dft", "energy_above_hull_meV_per_atom": 5, "magnetic_order": "none"}, "notes_on_the_results": {"notes": ["HSE06 puts the valence top near k = (0.55, 0, 0.4), so the holes' masses may differ from these.", "The gap of these bands, 1.43 eV, is well under HSE06's with spin–orbit coupling, 2.82, so their edges may be other states than the real ones, or have other shapes.", "The remaining notes are on the crystal's structure and ground state.", "The crystal lies 5 meV per atom above another structure of this formula, one built by analogy with a form of Ca₂Pt₃O₈, in space group R-3m."], "on_the_method": {"known_error": "We have no test on bands as narrow as its holes', whose masses depend strongly on the functional, and whose real carriers often hop as small polarons."}}, "run_times": {"this_property": ["r²SCAN single point with band energies, 5 runs (13 atoms, 60 k-points): from 8 s (bands at 95 k-points) to 18 s (bands at 320 k-points) on 16 vCPUs (AMD EPYC), summing to 58 s.", "r²SCAN single point with band energies (13 atoms, 60 k-points, bands at 2 k-points): 9 s on 4 vCPUs (AMD EPYC).", "BoltzTraP2, band interpolation and Boltzmann transport (13 atoms, 7 bands, 618 irreducible k-points): 12 s on 4 vCPUs (AMD EPYC).", "Together these used 17 vCPU-minutes."]}}